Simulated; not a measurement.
{"property": "adsorption energy beyond DFT", "adsorbate": "H", "adsorbate_name": "hydrogen atom", "adsorbate_formula": "H", "surface": "bare NiSi(010), in the setting Pnma, whose b is the shortest axis", "series": ["Adsorption of single atoms on bare NiSi(010), in the setting Pnma, whose b is the shortest axis, changing the element", "Adsorption of H on bare silicides and aluminides, changing the compound"], "definition": "The energy of the slab with one adsorbate, less those of the relaxed clean slab and the free adsorbate, so that a negative one means binding. It has no zero-point, thermal or spin–orbit term.", "slab": "The slab was cut from the bulk crystal, with 5 atomic layers. The lowest 2 are held at the bulk's places. Its cell has 40 Ni and 40 Si, and one adsorbate on one side, which is 0.89 per nm².", "structures": "A value beyond DFT is from single points in our DFT code on r²SCAN+rVV10's lattice and structures, and not at its own minimum. The structure with the adsorbate is the lowest found in which it stays whole, from poses that learned potentials proposed. It is bonded to 1 Si of the surface.", "methods": {"RPA": "Exact exchange and the RPA's correlation on PBEsol's orbitals, with PAW, cutoffs of 570 eV for the orbitals and 200 eV for the response, and our DFT code's own corrections for that cutoff and for the mesh. It takes the whole slab, without spin, in a cell 22 Å high, with a shifted 2×2 mesh, and the free adsorbate in a box, spin-polarised, with 1 unpaired electron. The slab has Fermi–Dirac smearing of 0.1 eV.", "the functionals": "Plane-wave PAW DFT in our DFT code, with a dipole correction and Gaussian smearing of 0.2 eV, extrapolated to none. r²SCAN+rVV10 relaxed the slabs at a cutoff of 570 eV with a shifted 2×2 mesh, and their energies are single points with a shifted 3×3 mesh. rev-vdW-DF2, vdW-DF2 and RPBE each relaxed the lowest structure and its references again, with no search of its own (so a looser form may be lower in it) and with the slab scaled to its own lattice, at 510 eV (570 for vdW-DF2). VASP 6.6.1 repeated the main single points at 600 eV, from two starts of the spins and with a free moment. In at least one of VASP's single points the second start didn't finish, so the first was taken. The free adsorbate is in a box, at Γ with 0.01 eV of smearing. Our DFT code's cutoffs are the middle of a smooth edge, and its single points have its search for lower electronic states. The slab's runs have no spin, and that with the adsorbate was tested for a magnetic state."}, "known_errors": {"beyond DFT": "This sort of face and adsorbate is unchecked against measurements. In tests of convergence alone, a finer mesh or a higher response cutoff moved the RPA by 0.01 eV (1%) on average.", "the functionals": "This sort of face wasn't checked against measurements. On others r²SCAN+rVV10 mostly bound small adsorbates too strongly, with mean errors of 23% for atoms, radicals and CO on bare metals, 31% for other molecules there and 41% on bare conducting compounds. Against the RPA on its own structures, on Cu, Ru, Mo and TiN, r²SCAN+rVV10 bound molecules more strongly by 0.42 eV on average (44%, in 38 cases), and atoms and radicals by 0.45 eV (12%, in 17). rev-vdW-DF2 did so by 21% and 13%. In 70 random cases, two searches that were at least as thorough as this one differed by over 0.05 eV in five (by up to 1.2 eV, or about 50%), and in a sixth only one of them found a minimum with the molecule whole. So a lower structure is missed in a few per cent or more. In 25 cases, 1.3 to 2 times the area moved the energy by 0.02 eV on average (1%), and 0.19 at most. On ten metallic faces two more held layers moved CO's and O's energies by 0.06 eV on average (2%), and by 0.13 at most."}, "notes": ["This five-layer slab takes a (1×2) distortion of up to 0.5 Å, which is calculated and not a measured one, and an adsorbate can change it.", "The energies here count from a higher, metastable form."], "doubts": ["Some of these results are doubtful; see the notes after them."], "adsorption_energy_eV": {"RPA": -2.89, "r²SCAN+rVV10": -3.01, "rev-vdW-DF2": -2.95, "vdW-DF2": -2.87, "RPBE": -2.77}, "agreement": "All the methods agree on the sign.", "structure": {"about": "In Å, from the slab's nearest atom, with z along the outward normal.", "cell_ang": [[10.179, 0.0, 0.0], [0.0, 11.095, 0.0], [0.0, 0.0, 24.0]], "adsorbate": ["H 0.39 0.57 1.33"], "nearest_atoms_of_the_slab": ["Si 0.00 0.00 0.00", "Ni 0.95 1.61 -1.60", "Ni 0.85 -2.27 -0.26", "Ni -1.69 -1.50 -0.18", "Si 2.52 2.68 -0.18", "Si 1.82 -0.60 -1.57", "Ni -1.57 1.01 -1.50", "Ni 0.82 4.10 -0.17", "Si -2.54 2.64 -0.11", "Ni 3.36 -1.48 -0.21"]}, "notes_on_the_results": {"doubts": ["In rev-vdW-DF2 an atom of the slab far from the adsorbate moved by 0.4 Å, so that value may depend on the size of the cell, and compare two forms of the slab."]}, "run_times": ["the RPA on PBEsol's orbitals, in our DFT code, 2 runs (80 to 81 atoms): 187 to 190 s each on one H200.", "the RPA on PBEsol's orbitals, for the free adsorbate, in our DFT code (1 atoms): 11 s on one H100."]}